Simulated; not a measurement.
{"material": "Ni(111) on Y₂Si₂O₇(110) (thortveitite structure)", "family": "metal films on oxides and halides", "design": {"metal": "Ni(111)", "substrate": "Y2Si2O7(110)"}, "interface": "Ni(111) on Y₂Si₂O₇(110) (thortveitite structure)", "metal_structure": "fcc", "model": "A clean film on a clean face, at 0 K. It is strained to a common cell with at least six of its atoms to a layer, and never to a smaller one or a multiple of that, even where the two lattices match, so it usually meets the face at many different sites. The work of adhesion is the work to part them, or twice the metal's surface energy if that is less. The contact angle follows from it by the Young–Dupré equation.", "method": "r²SCAN+rVV10 with PAW at 450 eV, in the DFT code. The learned potential PET-MAD searched for the face's reconstruction and the film's placing, and DFT relaxed the lowest that it found, with the ceramic's lower half held and the film's outer layers rigid. There is no dipole correction. Each material's crystal and surface energy, and an insulator's band edges, were calculated once beforehand, and aren't among this design's timed runs.", "check_against_measurements": {"summary": "The work of adhesion was compared with published wetting, mostly read at second hand (Harding 1970, Ogino 1973, Li 1992, Gladkikh 2015, and others). Nearly all is of liquid drops, whose works were divided by 0.78, the median ratio of the liquids' measured tensions to the calculated surface energies. On 46 pairs, changes were 0.73 J/m² off, against 0.84 for predicting none, but changes of substrate alone were no better than predicting none, and Fe, Co and Ni on silica came out about 1 J/m² too low. So the least change is supported only for a change of metal. A single contact angle, fitted to all pairs, does better, at 0.60. Pairs that reacted in the laboratory were left out, though some are allowed here, such as Ti on MgO. The angle was not scored, and the height and the barrier are unchecked. Three pairs that were found later, on Y₂O₃ and BaTiO₃, were missed by 0.4 to 0.6 J/m², and leave those figures nearly as they are. Only 16 of the listed crystals were compared, so the rest are unchecked, as are films of Sb, Bi and compounds.", "properties": {"work of adhesion": {"bar": "missed, with an error in a change of 0.73 J/m² where at most 0.45 was allowed, and 73% of signs right where 80% were needed", "least_change_taken_as_resolved": "0.8 J/m²"}}, "failed": {"a work of adhesion's change between two substrates": "an error in a change of 0.68 J/m², against a bar of 0.45 and 0.60 for predicting no change"}}, "warnings": ["The pair was screened for reactions by a potential with no spin, which can miss this metal's."], "work_of_adhesion_J_per_m2": 1.21, "work_to_part_J_per_m2": 1.21, "work_to_part_before_sides_relax_J_per_m2": 1.54, "work_to_part_by_PET_MAD_J_per_m2": 0.99, "given_back_as_sides_relax_J_per_m2": {"film": 0.18, "ceramic": 0.14}, "contact_angle_degrees": 121, "metal_surface_energy_J_per_m2": 2.47, "ceramic_surface_energy_mean_of_both_faces_J_per_m2": 1.31, "first_layer_above_highest_ceramic_atom_angstrom": 2.07, "first_layer_to_nearest_ceramic_atom": {"Ni–O": {"least_angstrom": 1.99, "mean_angstrom": 2.67, "film_atoms": 10, "film_atoms_near_the_least": 4, "near_means_within_angstrom": 0.35}, "Ni–Y": {"least_angstrom": 2.69, "mean_angstrom": 3.22, "film_atoms": 10, "film_atoms_near_the_least": 2, "near_means_within_angstrom": 0.35}, "Ni–Si": {"least_angstrom": 3.09, "mean_angstrom": 3.69, "film_atoms": 10, "film_atoms_near_the_least": 4, "near_means_within_angstrom": 0.35}}, "in_the_top_angstrom_of_a_cell_of_the_bare_face": "2 O, 1 Y and 1 Si", "area_angstrom2": 52.9, "film_principal_strains": [0.0573, -0.0389], "angle_as_laid_between_film_shortest_in_plane_bond_and_face_shortest_repeat_degrees": 0.0, "k_mesh": [5, 2, 1], "electron_barrier_with_HSE06_edges_eV": 2.63, "ceramic_HSE06_gap_on_its_mesh_eV": 6.62, "barrier_range_over_the_middle_atoms_eV": 0.51, "barrier_definition": "The bulk's HSE06 conduction edge, lined up on the electrostatic potential at the slab's middle atoms, less the slab's r²SCAN+rVV10 Fermi level. The range is the span of those atoms' line-ups. That span is between single sites of a thin, relaxed slab, and isn't the mean's error. In 173 test designs the innermost atoms alone moved the mean by at most about 0.25 eV.", "bulk_HSE06_and_r2SCAN_edges_seconds_on_16_CPUs": 20, "crystals": ["Y₂Si₂O₇ is indexed in C2/m, with a = 6.875 Å, b = 8.963 Å, c = 4.717 Å, β = 101.7°, as DFT relaxed it. It started from the Crystallography Open Database's entry 2013549, which PET-MAD relaxed first."], "structure_relaxed_by_PET_MAD": {"cell_angstrom": [[4.717, 0.0, 0.0], [-1.399, 11.209, 0.0], [0.0, 0.0, 28.642]], "elements": ["O", "O", "O", "O", "Y", "Y", "Si", "Si", "O", "O", "O", "O", "O", "O", "Si", "Si", "Y", "Y", "O", "O", "O", "O", "O", "O", "O", "O", "Y", "Y", "Si", "Si", "O", "O", "O", "O", "O", "O", "Si", "Si", "Y", "Y", "O", "O", "O", "O", "Ni", "Ni", "Ni", "Ni", "Ni", "Ni", "Ni", "Ni", "Ni", "Ni", "Ni", "Ni", "Ni", "Ni", "Ni", "Ni", "Ni", "Ni", "Ni", "Ni", "Ni", "Ni", "Ni", "Ni", "Ni", "Ni", "Ni", "Ni", "Ni", "Ni", "Ni", "Ni", "Ni", "Ni", "Ni", "Ni", "Ni", "Ni", "Ni", "Ni"], "positions_angstrom": [[1.794, 3.027, 5.726], [1.095, 8.632, 5.726], [0.268, 0.73, 5.5], [-0.432, 6.335, 5.5], [2.766, 4.925, 6.073], [2.067, 10.529, 6.073], [1.117, 1.747, 6.428], [0.417, 7.352, 6.428], [2.238, 0.748, 7.148], [1.538, 6.352, 7.148], [0.198, 2.3, 7.691], [-0.501, 7.905, 7.691], [3.421, 4.511, 8.093], [2.722, 10.116, 8.093], [4.29, 3.315, 8.805], [3.591, 8.92, 8.805], [2.632, 0.303, 9.303], [1.932, 5.908, 9.303], [0.745, 4.018, 9.692], [0.046, 9.622, 9.692], [3.341, 2.366, 9.723], [2.642, 7.97, 9.723], [1.203, 1.017, 10.947], [0.522, 6.63, 10.87], [3.074, 5.018, 11.048], [2.374, 10.618, 11.094], [1.891, 3.115, 11.35], [1.199, 8.708, 11.399], [0.288, 0.075, 11.916], [-0.403, 5.701, 11.833], [0.464, 4.558, 12.605], [-0.216, 10.135, 12.664], [4.388, 1.09, 13.058], [3.737, 6.811, 12.888], [2.338, 2.712, 13.477], [1.754, 8.311, 13.594], [3.441, 1.758, 14.203], [2.885, 7.292, 14.192], [1.175, 4.168, 14.685], [0.54, 9.767, 14.766], [4.281, 2.771, 15.146], [3.854, 8.134, 15.171], [2.726, 0.607, 15.08], [2.356, 5.975, 14.975], [5.92, 21.213, 17.238], [5.982, 16.81, 16.962], [7.149, 19.05, 17.084], [3.55, 21.243, 17.407], [6.078, 12.165, 17.046], [7.262, 14.46, 17.014], [3.627, 16.771, 17.267], [4.774, 19.041, 17.287], [3.74, 12.247, 17.281], [4.91, 14.549, 17.335], [4.713, 20.365, 19.237], [4.761, 15.934, 19.199], [5.938, 18.08, 19.122], [7.046, 20.322, 19.198], [4.869, 11.454, 19.224], [6.045, 13.587, 19.124], [7.093, 15.831, 19.049], [3.555, 18.152, 19.181], [7.224, 11.398, 19.166], [3.661, 13.678, 19.187], [3.506, 19.53, 21.14], [3.593, 15.046, 21.14], [4.729, 17.288, 21.14], [5.864, 19.53, 21.14], [3.681, 10.563, 21.14], [4.816, 12.805, 21.14], [5.952, 15.046, 21.14], [7.087, 17.288, 21.14], [6.04, 10.563, 21.14], [7.175, 12.805, 21.14], [5.835, 21.025, 23.142], [5.922, 16.541, 23.142], [7.058, 18.783, 23.142], [3.476, 21.025, 23.142], [6.01, 12.057, 23.142], [7.146, 14.299, 23.142], [3.564, 16.541, 23.142], [4.699, 18.783, 23.142], [3.652, 12.057, 23.142], [4.787, 14.299, 23.142]]}, "structure_relaxed_by_DFT": {"cell_angstrom": [[4.717, 0.0, 0.0], [-1.399, 11.209, 0.0], [0.0, 0.0, 28.642]], "elements": ["O", "O", "O", "O", "Y", "Y", "Si", "Si", "O", "O", "O", "O", "O", "O", "Si", "Si", "Y", "Y", "O", "O", "O", "O", "O", "O", "O", "O", "Y", "Y", "Si", "Si", "O", "O", "O", "O", "O", "O", "Si", "Si", "Y", "Y", "O", "O", "O", "O", "Ni", "Ni", "Ni", "Ni", "Ni", "Ni", "Ni", "Ni", "Ni", "Ni", "Ni", "Ni", "Ni", "Ni", "Ni", "Ni", "Ni", "Ni", "Ni", "Ni", "Ni", "Ni", "Ni", "Ni", "Ni", "Ni", "Ni", "Ni", "Ni", "Ni", "Ni", "Ni", "Ni", "Ni", "Ni", "Ni", "Ni", "Ni", "Ni", "Ni"], "positions_angstrom": [[1.794, 3.027, 5.726], [1.095, 8.632, 5.726], [0.268, 0.73, 5.5], [-0.432, 6.335, 5.5], [2.766, 4.925, 6.073], [2.067, 10.529, 6.073], [1.117, 1.747, 6.428], [0.417, 7.352, 6.428], [2.238, 0.748, 7.148], [1.538, 6.352, 7.148], [0.198, 2.3, 7.691], [-0.501, 7.905, 7.691], [3.421, 4.511, 8.093], [2.722, 10.116, 8.093], [4.29, 3.315, 8.805], [3.591, 8.92, 8.805], [2.632, 0.303, 9.303], [1.932, 5.908, 9.303], [0.745, 4.018, 9.692], [0.046, 9.622, 9.692], [3.341, 2.366, 9.723], [2.642, 7.97, 9.723], [1.197, 1.015, 10.906], [0.508, 6.627, 10.824], [3.059, 5.018, 11.038], [2.363, 10.61, 11.072], [1.883, 3.112, 11.354], [1.183, 8.7, 11.398], [0.276, 0.085, 11.883], [-0.417, 5.717, 11.807], [0.443, 4.573, 12.585], [-0.238, 10.147, 12.641], [4.368, 1.15, 12.972], [3.735, 6.875, 12.82], [2.318, 2.731, 13.481], [1.704, 8.278, 13.575], [3.429, 1.751, 14.166], [2.872, 7.28, 14.148], [1.13, 4.172, 14.663], [0.512, 9.753, 14.732], [4.297, 2.716, 15.13], [3.8, 8.15, 15.135], [2.737, 0.571, 15.008], [2.389, 5.933, 14.895], [5.891, 21.181, 17.281], [5.96, 16.767, 16.979], [7.119, 18.998, 17.094], [3.525, 21.206, 17.39], [6.05, 12.125, 17.054], [7.212, 14.416, 17.04], [3.606, 16.731, 17.288], [4.744, 19.007, 17.295], [3.713, 12.215, 17.28], [4.861, 14.527, 17.337], [4.715, 20.364, 19.254], [4.779, 15.922, 19.22], [5.937, 18.098, 19.153], [7.058, 20.333, 19.231], [4.872, 11.448, 19.23], [6.034, 13.621, 19.155], [7.124, 15.86, 19.116], [3.565, 18.146, 19.209], [7.229, 11.413, 19.198], [3.659, 13.662, 19.21], [3.525, 19.558, 21.184], [3.613, 15.074, 21.184], [4.748, 17.316, 21.184], [5.883, 19.558, 21.184], [3.7, 10.59, 21.184], [4.836, 12.832, 21.184], [5.971, 15.074, 21.184], [7.106, 17.316, 21.184], [6.059, 10.59, 21.184], [7.194, 12.832, 21.184], [5.854, 21.052, 23.186], [5.942, 16.568, 23.186], [7.077, 18.81, 23.186], [3.496, 21.052, 23.186], [6.03, 12.085, 23.186], [7.165, 14.327, 23.186], [3.583, 16.568, 23.186], [4.719, 18.81, 23.186], [3.671, 12.085, 23.186], [4.806, 14.327, 23.186]]}, "run_times": ["search of a film's placings with PET-MAD (84 atoms): 62 s on 16 vCPUs (Intel Xeon).", "r²SCAN+rVV10 relaxation of a slab, 5 runs (40 to 84 atoms): 73 to 258 s each on 16 vCPUs (AMD EPYC, Intel Xeon).", "r²SCAN+rVV10 levels of a slab (84 atoms): 107 s on 16 vCPUs (AMD EPYC)."]}